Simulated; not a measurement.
{"what": "The passage of one Pd atom through hexagonal bilayer SiO₂ with no defect.", "series": ["Metals through hexagonal bilayer SiO₂ with no defect (the metal changes)", "Pd through openings in hexagonal bilayer SiO₂ (the opening changes)", "Pd through sheets with no defect (the sheet changes)"], "method": "Plane-wave PAW DFT in our DFT code, with a smooth cutoff about 540 eV, Gaussian smearing of 0.01 eV, a dipole correction and a search for lower electronic states at each minimum and top. Structures, and every value that names no other method, are from r²SCAN+rVV10 on Γ alone, at its own lattice constant. The values of HSE06+rVV10, rev-vdW-DF2, RPBE are single points at those structures, and not their own minima or saddles. HSE06's rVV10 has our DFT code's own fitted damping. RPBE has no dispersion. The periodic cell is neutral, with one guest, and the sheet free-standing, with no substrate, metal film or field. Energies are static, with no zero-point or thermal terms, and with collinear spin and no spin–orbit coupling.", "search": "The learned potential PET-MAD-S 1.6 proposed the structures: it dropped the atom on up to ten spots of each face (or of one, where they're alike) and put it at 16 random places in the sheet, all within 3.2 Å of the cell's middle, and relaxed 2 ways through, of which 1 had its minima relaxed in DFT. The minima and tops given here were then relaxed in r²SCAN+rVV10, with every atom free and the cell fixed, the tops by a climbing elastic band. The atom was also dropped on any of the usual sites that those lacked in r²SCAN+rVV10 itself. The path is the lowest over all those hops, which may be joined through copies by symmetry. Hops that looked far lower than the highest weren't climbed. No path was tried on which the atom stays behind in place of one of the sheet's, so a lower route may exist.", "lab_check": "The barriers are unchecked, as we found no measured one for a metal's passage through a known opening. Against related measurements, mostly on supported sheets or bulk crystals, r²SCAN+rVV10 missed two of our marks. Taking a top under the free atom's energy plus 0.3 eV as passable, it gave 4 of 5 reported outcomes (3 of them inferred with DFT's help), but not the only one that was blocked, Au at bilayer silica. For K on graphene it gave a binding 46% (0.46 eV) stronger, and a height just over 7% lower, than those on graphite, against marks of 25% and 7%. It met our marks on 6 bond lengths in graphene's holes (1.2% off on average; 4 are EXAFS fits of N-doped carbon powders) and on adatoms' sites and magnetism (5 of 6 right, but not Co's site).", "known_errors": "The search can miss a lower path or minimum. A second one, with other random starts and twice the effort, moved 5 of 58 random cases' barriers by over 0.1 eV: one down by 0.4 eV (53%), and four up by 8 to 14%. Another learned potential led DFT to a barrier over 0.1 eV lower in 2 of 27 (by 4 to 5%), and to such a deeper minimum in 1 of 28 (by 7% of its binding). Cells about twice as large moved 10 barriers by 0.05 eV on average (1.5% of their mean, but 45% of the smallest), and their binding energies by up to 7%, though the cases that depend most on the k-mesh weren't among them. In 4 cases VASP, on the same structures, differed by up to 0.02 eV in the barrier (at most 8%) and up to 0.13 eV in the binding energy (29% of that one).", "definitions": "A minimum counts if the guest has pulled none of the sheet's atoms from its place, or else only where no other was found. A landing is the lowest such one that an atom dropped from that side relaxed into, which can lie within the sheet, or at which the proposed paths stopped at over 2.6 Å from the middle on that side, if the way from there has the same top. A barrier is the path's top over that landing, so it leaves out the energy to get away again afterwards. The binding energy is the free atom's and the empty sheet's, less that of the deepest minimum that counts, which needn't lie on the path. A height is over the sheet's middle plane, as that lies about the atom. The solid metal is fcc Pd.", "empty_sheet": {"cell": "Si28O56", "unstrained_lattice_constant_A": 5.262, "faces_are_alike": true, "widest_straight_channel_radius_to_the_nuclei_A": 2.62, "cell_moment_muB": {"r²SCAN+rVV10": 0.0, "HSE06+rVV10": 0.0, "rev-vdW-DF2": 0.0, "RPBE": 0.0}, "highest_filled_and_lowest_empty_level_from_the_upper_vacuum_eV": {"r²SCAN+rVV10": [-8.43, -2.34], "HSE06+rVV10": [-9.31, -2.25]}}, "free_atom_moment_muB": {"r²SCAN+rVV10": 0.0, "HSE06+rVV10": 0.0, "rev-vdW-DF2": 0.0, "RPBE": 0.0}, "outcome": "From above the atom relaxes as far as it does from below, so no barrier was found on the way in. What holds it back is the depth of its minimum. Another drop stopped further out, at a height of 4.3 Å and 0.8 eV higher in r²SCAN+rVV10, and the hop in from there wasn't climbed.", "energies": {"barrier_from_above_eV": {"r²SCAN+rVV10": 0.0}, "binding_energy_eV": {"r²SCAN+rVV10": 1.34, "HSE06+rVV10": 0.87, "rev-vdW-DF2": 0.87, "RPBE": -0.15}, "deepest_minimum_over_the_solid_metal_eV": {"r²SCAN+rVV10": 3.1}}, "agreement": {"binding_energy": "The 4 functionals span 1.49 eV (111% of r²SCAN+rVV10's value), and differ in sign."}, "landing_from_above": {"height_A": 0.01, "nearest_neighbours_A": {"O": [3.02, 3.02, 3.02, 3.02, 3.02, 3.02], "Si": [3.43, 3.43, 3.43, 3.43, 3.43, 3.43]}, "guest_hirshfeld_moment_muB": 0.0, "guest_bader_charge_e": 0.03, "largest_move_of_a_sheet_atom_A": 0.05, "cell_moment_muB": {"r²SCAN+rVV10": 0.0, "HSE06+rVV10": 0.0, "rev-vdW-DF2": 0.0, "RPBE": 0.0}, "highest_filled_and_lowest_empty_level_from_the_upper_vacuum_eV": {"r²SCAN+rVV10": [-5.33, -3.5], "HSE06+rVV10": [-6.27, -3.14]}}, "structures": {"about": "Cartesian positions in Å, from r²SCAN+rVV10, of the guest and of 24 of the sheet's atoms about its way.", "cell": [[13.155, 4.557, 0.0], [-10.524, 9.114, 0.0], [0.0, 0.0, 18.0]], "empty": ["Si 0.00 3.04 1.61", "O 0.00 3.04 0.00", "Si 0.00 3.04 -1.61", "Si 2.63 1.52 1.61", "O 2.63 1.52 0.00", "Si 2.63 1.52 -1.61", "O 1.32 2.29 2.15", "O 1.31 2.26 -2.15", "O 2.62 0.00 2.15", "O 2.65 0.00 -2.15", "O -1.31 2.27 2.15", "O -1.32 2.29 -2.15", "Si -2.63 -1.52 1.61", "O -2.63 -1.52 0.00", "Si -2.63 -1.52 -1.61", "Si 0.00 -3.04 1.61", "O 0.00 -3.04 0.00", "Si 0.00 -3.04 -1.61", "O -1.31 -2.27 2.15", "O -1.32 -2.29 -2.15", "O -2.64 0.00 2.15", "O -2.62 0.00 -2.15", "O 1.32 -2.29 2.15", "O 1.31 -2.26 -2.15"], "landing_from_above": ["Pd 0.00 0.00 0.01", "Si 0.00 3.03 1.61", "O 0.00 3.02 0.00", "Si 0.00 3.03 -1.61", "Si 2.62 1.51 1.61", "O 2.62 1.51 0.00", "Si 2.62 1.51 -1.61", "O 1.33 2.31 2.16", "O 1.33 2.31 -2.16", "O 2.62 0.00 2.16", "O 2.61 0.00 -2.16", "O -1.31 2.27 2.16", "O -1.31 2.26 -2.16", "Si -2.62 -1.51 1.61", "O -2.62 -1.51 0.00", "Si -2.62 -1.51 -1.61", "Si 0.00 -3.03 1.61", "O 0.00 -3.02 0.00", "Si 0.00 -3.03 -1.61", "O -1.31 -2.26 2.16", "O -1.31 -2.26 -2.16", "O -2.66 0.00 2.16", "O -2.67 0.00 -2.16", "O 1.33 -2.31 2.16", "O 1.33 -2.31 -2.16"]}, "run_times": ["relaxation with r²SCAN+rVV10 in our DFT code (12 atoms): 12 s on 8 vCPUs (AMD EPYC).", "starting structures, relaxed by the learned potential PET-MAD-S 1.6 (84 atoms): 62 s on 4 vCPUs (AMD EPYC).", "r²SCAN+rVV10 relaxations in our DFT code, with searches for lower electronic states, 7 runs (84 to 85 atoms): 29 to 169 s each on 16 vCPUs (AMD EPYC).", "a search for resting places and paths, by the learned potential PET-MAD-S 1.6 (85 atoms): 309 s on 8 vCPUs (AMD EPYC).", "single points in our DFT code, with searches for lower electronic states, by r²SCAN+rVV10, rev-vdW-DF2, RPBE, 3 runs (1 to 85 atoms): 60 to 104 s each on 16 vCPUs (AMD EPYC).", "HSE06+rVV10 single point in our DFT code, started from r²SCAN+rVV10's, with searches for lower electronic states (85 atoms): 28 s on one H100.", "HSE06+rVV10 single point in our DFT code, started from r²SCAN+rVV10's, with searches for lower electronic states, 2 runs (1 to 84 atoms): 18 to 20 s each on one H200.", "r²SCAN+rVV10 relaxation of the solid metal in our DFT code (1 atoms): 8 s on 8 vCPUs (AMD EPYC)."]}